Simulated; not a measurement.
{"subject": "A step of wet etching: the Si–N bond of Si(CH₃)₃–NHSiH₃, attacked in water by OH⁻, with 3 further water molecules", "context": "The cluster is a free molecule that stands for one site of SiCN, with no lattice to hold it. The etchant is met in TMAH, KOH and ammonia baths. Clusters and etchants are crossed systematically, so this needn't be a workable etch, and one step's rate isn't a film's etch rate.", "cluster_smiles": "C[Si:1](C)(C)[NH:2][SiH3]", "etchant_smiles": "[OH-:3]", "numbered_atoms": "1 is the centre, 2 leaves it, and 3 or an atom like it attacks. Protons on N, O, S and halogens are free to move, so the names are of the starting forms.", "total_charge": -1, "method": {"search": "A learned potential (OrbMol-v2), with a correction for the solvent that we fitted to DFT, searched at random for the complexes, intermediates and saddles, with protons passing directly or by way of the other molecules. It kept only paths on which the named etchant breaks the named bond, though a water may bind the centre too, and which leave the cluster's other bonds whole. So an attack by another of the molecules, on another bond or on a capping group may be faster. Most of that search ran on a quicker network that we taught to copy the potential, which then refined the lowest. All structures are closed shells, so no path by way of radicals, or of the solid's own electrons and holes, was searched.", "structures_and_vibrations": "B3LYP-D4 in PySCF, in a C-PCM continuum of water with SMD's radii (but at least 2 Å for metals), then converged the lowest candidates, followed each saddle downhill to both its ends by relaxations in short steps, and gave the vibrations, by differences of its forces. Its basis is def2-SVP on H to F, and def2-TZVP on heavier atoms without the main groups' f functions, with diffuse functions on N, chalcogens and halogens. Every structure, vibration and energy here is from DFT or beyond. ", "energies": "Final energies are single points by PySCF, in the def2-TZVPD basis with density fitting, in SMD's continuum of water at 25 °C, with SMD18's radii for Br and I and at least 2 Å for each metal. Elements past Kr have def2's scalar-relativistic core potentials, and there is no other relativity, no spin–orbit coupling and no counterpoise correction. The second continuum is C-PCM, with 1.2 times the van der Waals radii (1.32 Å for H, and at least 2.4 Å for metals) and no surface tensions. The values in a vacuum are on the same structures. There most ions with two or more negative charges don't bind their last electrons, which only the basis holds in. CCSD(T) is a composite estimate of its basis limit in a vacuum, with ωB97M-V's solvation energy added: Hartree–Fock in quadruple zeta, MP2's correlation extrapolated from triple and quadruple zeta (both by PySCF), and Psi4's DLPNO-CCSD(T) less its local MP2 in triple zeta, with its normal cut-offs, but for a tight one on pairs and looser ones on triples. The bases are jun-cc-pV(n+d)Z for H, B to F and Al to Cl, cc-pwCVnZ for the d block, and aug-cc-pwCVnZ less its highest diffuse shell for the heavier p block, with core potentials from Cu on. The d block's outer cores and the heavier p block's d shells are correlated, and other cores are frozen. On 14 small reactions of ours, the local approximation was 0.014 eV (0.6% of their mean size) from canonical CCSD(T) on average, and at most 0.04 eV (3%), and bound every complex a little too weakly.", "charges_and_bond_orders": "Charges, Wiberg's bond orders (both in intrinsic atomic orbitals) and frontier levels are ωB97M-V's in SMD. Atoms are numbered by their lines in that point's own structure, and angles are in degrees.", "free_energies": "A free energy adds to each method's energy the zero-point and thermal terms of a rigid rotor and harmonic oscillator, with Grimme's free-rotor entropy for soft modes, at 1 mol/L. Each state is the lowest arrangement that was found for it, with no symmetry number or entropy of conformers, so values are for one bond. Changes of conformer and of hydrogen bonds, the moves of protons away from an intermediate's centre or within the reactants' and products' complexes, and a metal's uptake of water are all taken to be fast.", "barriers_and_rates": "The barrier is the largest rise in free energy along the path, from the separate reactants, their complex, or any intermediate that is reached before that rise's top. B3LYP-D4, with estimated thermal terms, judges which minima off the path are so reached. But where such a minimum seemed deep enough to raise the barrier, and its way in lay within about 30 kJ/mol of that top, ωB97M-V at 25 °C settles it for all methods. Every method's barrier is along the path that is lowest by ωB97M-V, which needn't be its own lowest. Rates are Eyring's, with no tunnelling or recrossing. The continuum is that of pure water at 25 °C at every temperature, which is a rough stand-in for a hot or concentrated bath, and its own entropy is counted in the energy. Bringing molecules together costs a gas's entropy here, so a barrier from the separate reactants probably grows too fast with temperature, by roughly 15 kJ/mol in 100 K, and these rates give no reliable activation energy."}, "known_errors": "These calculations missed their check against measurements, in every method. On 31 measured rates of molecules in water, ωB97M-V's barriers are 13 kJ/mol (17%) off on average, which is over a hundredfold in rate. It orders 49 of 53 clearly different pairs of molecules' rates rightly, but its differences are about as far off as the measured ones are large. Against 19 etch rates of Si, Ge and their compounds, each taken as one site's barrier, it's 27 kJ/mol (30%) off, and orders only 16 of 21 clear pairs rightly, so it doesn't predict selectivities. Its 22 activation energies are 30 kJ/mol (51%) too low on average. No molecule tested an oxidation, fluoride's attack on Si, or any bond of Si or Ge but Si–O, and nothing tested HfO₂, ZrO₂, a low-k film or any III–V compound but AlN. For Si–N bonds, ωB97M-V's barriers are 38 kJ/mol (40%) too low on average against six etch rates of silicon nitride, and they wrongly make it faster than silica in dilute HF. Water's own path also runs in such a bath, so a barrier above water's doesn't mean that this etchant slows the step. In our own tests, three new searches in place of the one, with an earlier and less thorough way of following them up, moved 102 barriers by 4 kJ/mol (6%) on average, 13 of them by over 10, and by at most 26. Converging and vibrating the structures again in a triple-zeta basis on every atom moved 21 smaller cases' barriers by 1.2 kJ/mol (1.4%) on average, and by at most 4. The forces leave out the grid's response. Adding it, on a finer grid, moved 34 structures' free energies by 0.3 kJ/mol on average (0.4% of a typical barrier), and by at most 3.", "separate_reactants": {"about": "The zero of every level is the cluster alone at 1 mol/L, and the etchant together with its waters at 1 mol/L, each in the continuum.", "cluster": {"centre": "Si2", "centre's_charge": 1.53, "centre's_neighbours": [{"atoms": "Si2–N5", "group": "NH(Si), which leaves", "length_ang": 1.749, "bond_order": 0.78, "charge": -1.18, "hydrogen_bonds_accepted": 0}, {"atoms": "Si2–C1", "group": "CH₃", "length_ang": 1.871, "bond_order": 0.82, "charge": -0.91, "angle_from_the_leaving_atom": 110}, {"atoms": "Si2–C3", "group": "CH₃", "length_ang": 1.872, "bond_order": 0.82, "charge": -0.91, "angle_from_the_leaving_atom": 110}, {"atoms": "Si2–C4", "group": "CH₃", "length_ang": 1.87, "bond_order": 0.84, "charge": -0.91, "angle_from_the_leaving_atom": 107}], "highest_filled_eV": -9.234, "lowest_empty_eV": 1.017}, "etchant_with_its_waters": {"molecules": "OH⁻ + 3 H₂O", "highest_filled_eV": -9.85}}, "mechanism": "associative: the centre takes a new group, and the bond breaks afterwards", "lowest_path_found": [{"point": "the reactants' complex", "molecules": "Si₂C₃H₁₃N + OH⁻ + 3 H₂O", "free_energy_at_25_C_kJ_per_mol": {"ωB97M-V": 27.6, "PBE0-D3(BJ)": 25.2, "r²SCAN-D4": 23.5, "LC-ωPBE-D3(BJ)": 29.9, "ωB97M-V in C-PCM": 30.8}, "energy_without_thermal_terms_by_ωB97M-V_kJ_per_mol": -29.7, "centre": "Si2", "centre's_charge": 1.51, "centre's_neighbours": [{"atoms": "Si2–N5", "group": "NH(Si), which leaves", "length_ang": 1.754, "bond_order": 0.77, "charge": -1.17, "hydrogen_bonds_accepted": 1}, {"atoms": "Si2–C1", "group": "CH₃", "length_ang": 1.869, "bond_order": 0.84, "charge": -0.9, "angle_from_the_leaving_atom": 108}, {"atoms": "Si2–C3", "group": "CH₃", "length_ang": 1.869, "bond_order": 0.84, "charge": -0.9, "angle_from_the_leaving_atom": 108}, {"atoms": "Si2–C4", "group": "CH₃", "length_ang": 1.873, "bond_order": 0.82, "charge": -0.91, "angle_from_the_leaving_atom": 111}]}, {"point": "saddle 1", "what": "Between the two ends of its descents, Si2–O9 forms.", "unstable_mode_per_cm": "96i", "that_mode_mostly_changes": ["Si2–O9"], "free_energy_at_25_C_kJ_per_mol": {"ωB97M-V": 81.4, "PBE0-D3(BJ)": 87.6, "r²SCAN-D4": 82.5, "LC-ωPBE-D3(BJ)": 88.3, "ωB97M-V in C-PCM": 87.4}, "energy_without_thermal_terms_by_ωB97M-V_kJ_per_mol": 18.2, "centre": "Si2", "centre's_charge": 1.46, "centre's_neighbours": [{"atoms": "Si2–N5", "group": "NH(Si), which leaves", "length_ang": 1.87, "bond_order": 0.59, "charge": -1.15, "hydrogen_bonds_accepted": 1}, {"atoms": "Si2–C1", "group": "CH₃", "length_ang": 1.891, "bond_order": 0.83, "charge": -0.87, "angle_from_the_leaving_atom": 100}, {"atoms": "Si2–C3", "group": "CH₃", "length_ang": 1.891, "bond_order": 0.83, "charge": -0.86, "angle_from_the_leaving_atom": 96}, {"atoms": "Si2–C4", "group": "CH₃", "length_ang": 1.89, "bond_order": 0.83, "charge": -0.87, "angle_from_the_leaving_atom": 96}, {"atoms": "Si2–O9", "group": "OH", "length_ang": 2.245, "bond_order": 0.25, "charge": -0.88, "hydrogen_bonds_accepted": 2, "angle_from_the_leaving_atom": 175}]}, {"point": "intermediate 1", "what": "an adduct", "molecules": "Si₂C₃H₁₄NO⁻ + 3 H₂O", "free_energy_at_25_C_kJ_per_mol": {"ωB97M-V": 76.7, "PBE0-D3(BJ)": 83.5, "r²SCAN-D4": 78.2, "LC-ωPBE-D3(BJ)": 84.1, "ωB97M-V in C-PCM": 81.5}, "energy_without_thermal_terms_by_ωB97M-V_kJ_per_mol": 12.7, "centre": "Si2", "centre's_charge": 1.46, "centre's_neighbours": [{"atoms": "Si2–N5", "group": "NH(Si), which leaves", "length_ang": 1.926, "bond_order": 0.54, "charge": -1.15, "hydrogen_bonds_accepted": 1}, {"atoms": "Si2–C1", "group": "CH₃", "length_ang": 1.899, "bond_order": 0.82, "charge": -0.87, "angle_from_the_leaving_atom": 95}, {"atoms": "Si2–C3", "group": "CH₃", "length_ang": 1.898, "bond_order": 0.82, "charge": -0.87, "angle_from_the_leaving_atom": 91}, {"atoms": "Si2–C4", "group": "CH₃", "length_ang": 1.896, "bond_order": 0.82, "charge": -0.87, "angle_from_the_leaving_atom": 93}, {"atoms": "Si2–O9", "group": "OH", "length_ang": 2.037, "bond_order": 0.35, "charge": -0.86, "hydrogen_bonds_accepted": 2, "angle_from_the_leaving_atom": 176}], "imaginary_modes_counted_as_real_per_cm": ["11i"]}, {"point": "saddle 2", "what": "Between the two ends of its descents, Si2–N5 breaks and H26 moves from O8 to N5.", "unstable_mode_per_cm": "1086i", "that_mode_mostly_changes": ["N5–H26", "O8–H26"], "free_energy_at_25_C_kJ_per_mol": {"ωB97M-V": 92.5, "PBE0-D3(BJ)": 96.9, "r²SCAN-D4": 86.1, "LC-ωPBE-D3(BJ)": 101.3, "ωB97M-V in C-PCM": 95.0}, "energy_without_thermal_terms_by_ωB97M-V_kJ_per_mol": 24.5, "centre": "Si2", "centre's_charge": 1.48, "centre's_neighbours": [{"atoms": "Si2–N5", "group": "NH(Si), which leaves", "length_ang": 2.13, "bond_order": 0.37, "charge": -1.07, "hydrogen_bonds_accepted": 1}, {"atoms": "Si2–C1", "group": "CH₃", "length_ang": 1.899, "bond_order": 0.82, "charge": -0.88, "angle_from_the_leaving_atom": 87}, {"atoms": "Si2–C3", "group": "CH₃", "length_ang": 1.893, "bond_order": 0.82, "charge": -0.88, "angle_from_the_leaving_atom": 92}, {"atoms": "Si2–C4", "group": "CH₃", "length_ang": 1.899, "bond_order": 0.82, "charge": -0.87, "angle_from_the_leaving_atom": 85}, {"atoms": "Si2–O10", "group": "OH", "length_ang": 1.848, "bond_order": 0.5, "charge": -0.93, "hydrogen_bonds_accepted": 1, "angle_from_the_leaving_atom": 173}], "other_changing_bonds": [{"atoms": "N5–H26", "length_ang": 1.317, "bond_order": 0.42}, {"atoms": "O8–H26", "length_ang": 1.209, "bond_order": 0.44}]}, {"point": "the products' complex", "molecules": "SiC₃H₉O⁻ + SiH₅N + 3 H₂O", "free_energy_at_25_C_kJ_per_mol": {"ωB97M-V": -11.3, "PBE0-D3(BJ)": -12.0, "r²SCAN-D4": -17.8, "LC-ωPBE-D3(BJ)": -5.8, "ωB97M-V in C-PCM": -12.8}, "energy_without_thermal_terms_by_ωB97M-V_kJ_per_mol": -74.3, "centre": "Si2", "centre's_charge": 1.56, "centre's_neighbours": [{"atoms": "Si2–N5", "group": "NH₂(Si), which leaves", "length_ang": 3.866, "bond_order": 0, "charge": -1.02, "hydrogen_bonds_accepted": 1}, {"atoms": "Si2–C1", "group": "CH₃", "length_ang": 1.883, "bond_order": 0.79, "charge": -0.91}, {"atoms": "Si2–C3", "group": "CH₃", "length_ang": 1.883, "bond_order": 0.79, "charge": -0.91}, {"atoms": "Si2–C4", "group": "CH₃", "length_ang": 1.883, "bond_order": 0.78, "charge": -0.92}, {"atoms": "Si2–O9", "group": "O", "length_ang": 1.626, "bond_order": 0.9, "charge": -1.04, "hydrogen_bonds_accepted": 3}]}], "barrier": {"at_25_C_kJ_per_mol": {"ωB97M-V": 92.5, "PBE0-D3(BJ)": 96.9, "r²SCAN-D4": 86.1, "LC-ωPBE-D3(BJ)": 101.3, "ωB97M-V in C-PCM": 95.0}, "range_over_the_methods_kJ_per_mol": 15.2, "that_range_as_percent_of_ωB97M-V's_barrier": 16, "by_ωB97M-V_it_runs": "from the separate reactants to saddle 2", "its_parts_by_ωB97M-V_kJ_per_mol": {"energy_in_a_vacuum": -23.1, "the_continuum": 47.6, "zero_point_energy": 8.0, "thermal_enthalpy": -4.4, "minus_T_times_entropy": 64.5}, "the_same_rise_by_the_structures'_B3LYP-D4_kJ_per_mol": 113.0}, "rates": [{"celsius": 25, "barrier_by_ωB97M-V_kJ_per_mol": 92.5, "log10_of_the_rate_per_second_with_1_mol_per_L_of_etchant": {"ωB97M-V": -3.4, "PBE0-D3(BJ)": -4.2, "r²SCAN-D4": -2.3, "LC-ωPBE-D3(BJ)": -5.0, "ωB97M-V in C-PCM": -3.9}, "log10_of_the_dilute_rate_constant_from_the_separate_reactants_by_ωB97M-V_L_per_mol_s": -3.4}, {"celsius": 80, "barrier_by_ωB97M-V_kJ_per_mol": 104.0, "log10_of_the_rate_per_second_with_1_mol_per_L_of_etchant": {"ωB97M-V": -2.5, "PBE0-D3(BJ)": -3.2, "r²SCAN-D4": -1.6, "LC-ωPBE-D3(BJ)": -3.8, "ωB97M-V in C-PCM": -2.9}}], "net_reaction": {"about": "That bond's reaction with the neutral reagent, between separate molecules in the continuum with no explicit water, each at 1 mol/L but for water, which is pure. Against eight measured equilibria, ωB97M-V's net reactions are 28 kJ/mol (109%) too favourable for the four in which HF replaces a borate's OH, and 6 (47%) off on average for the rest.", "smiles": "C[Si](C)(C)N[SiH3] + O >> C[Si](C)(C)O + N[SiH3]", "free_energy_at_25_C_kJ_per_mol": {"ωB97M-V": -39.5, "PBE0-D3(BJ)": -35.5, "r²SCAN-D4": -41.7, "LC-ωPBE-D3(BJ)": -34.5, "CCSD(T)": -37.3, "ωB97M-V in C-PCM": -43.5}, "energy_without_thermal_terms_by_ωB97M-V_kJ_per_mol": -25.6}, "other_saddles_or_held_points": {"about": "These are the structures' own B3LYP-D4 energies, with no thermal terms, above the reactants' complex. None is on the paths above.", "list": [{"between": ["the reactants' complex", "the products' complex"], "is_a_saddle": true, "energy_kJ_per_mol": 112.9, "changing_bonds_ang": ["Si–N 2.02", "Si–O 1.85", "N–H 1.10", "O–H 1.56"]}]}, "starts_in_the_search": 9645, "series": ["Si–NHSiH₃, with NH₂ or CH₃ on the centre, in which what changes is the number of CH₃ groups on the centre", "Si(CH₃)₃–NHSiH₃ with each etchant"], "structures_ang": {"the separate cluster": ["C 1.220 1.126 -1.463", "Si 0.318 -0.114 -0.391", "C 1.239 -1.742 -0.429", "C -1.441 -0.344 -0.982", "N 0.229 0.483 1.251", "Si -1.137 0.736 2.265", "H 2.236 1.312 -1.075", "H 1.318 0.758 -2.498", "H 0.686 2.090 -1.490", "H 1.328 -2.123 -1.461", "H 2.259 -1.625 -0.025", "H 0.721 -2.505 0.175", "H -1.993 -1.062 -0.353", "H -1.440 -0.737 -2.013", "H -1.998 0.608 -0.987", "H 1.128 0.674 1.697", "H -2.109 1.698 1.678", "H -1.903 -0.513 2.536", "H -0.661 1.278 3.564"], "the reactants' complex": ["C -1.637 -0.664 0.337", "Si -0.104 -0.473 1.389", "C -0.399 0.696 2.818", "C 0.416 -2.149 2.042", "N 1.158 0.219 0.385", "Si 2.652 0.915 0.894", "O -0.153 2.430 -1.114", "O -2.972 -0.135 -3.032", "O -0.576 0.876 -3.211", "O 1.129 -0.902 -2.406", "H -2.444 -1.144 0.915", "H -1.429 -1.295 -0.542", "H -2.003 0.311 -0.021", "H -0.697 1.695 2.462", "H 0.505 0.811 3.440", "H -1.202 0.308 3.466", "H -0.371 -2.591 2.676", "H 1.336 -2.070 2.646", "H 0.616 -2.848 1.212", "H 1.217 -0.230 -0.543", "H 3.516 -0.006 1.688", "H 3.419 1.330 -0.307", "H 2.402 2.105 1.748", "H -0.320 1.893 -1.951", "H -2.040 0.267 -3.124", "H -3.033 -0.388 -2.100", "H -0.360 1.231 -4.085", "H 0.263 1.776 -0.514", "H 0.454 -0.220 -2.762", "H 0.656 -1.747 -2.406"], "saddle 1": ["C -0.187 0.290 -2.142", "Si -0.260 -0.063 -0.286", "C 1.290 0.222 0.758", "C -1.985 -0.018 0.488", "N -0.119 -1.927 -0.316", "Si 1.284 -2.798 -0.810", "O -0.703 2.800 2.429", "O -0.504 -2.583 2.377", "O -0.363 2.170 -0.067", "O 1.609 3.319 -1.300", "H 0.830 0.607 -2.429", "H -0.874 1.098 -2.437", "H -0.432 -0.607 -2.734", "H 1.905 1.040 0.357", "H 0.994 0.511 1.780", "H 1.928 -0.671 0.849", "H -1.903 0.141 1.577", "H -2.601 0.800 0.086", "H -2.526 -0.966 0.333", "H -0.961 -2.345 -0.720", "H 2.139 -2.058 -1.784", "H 2.172 -3.126 0.340", "H 0.889 -4.084 -1.448", "H -1.104 2.020 2.836", "H -1.164 -1.948 2.692", "H -0.370 -2.344 1.413", "H -1.168 2.456 -0.521", "H -0.575 2.541 1.449", "H 1.923 2.669 -1.945", "H 0.835 2.853 -0.823"], "intermediate 1": ["C -0.267 0.300 -2.150", "Si -0.291 0.069 -0.266", "C 1.304 0.234 0.751", "C -2.000 -0.015 0.550", "N -0.096 -1.847 -0.316", "Si 1.335 -2.679 -0.778", "O -0.745 2.821 2.402", "O -0.625 -2.695 2.262", "O -0.399 2.096 -0.105", "O 1.710 3.202 -1.231", "H 0.760 0.534 -2.479", "H -0.907 1.134 -2.481", "H -0.581 -0.610 -2.686", "H 1.482 1.240 1.153", "H 1.300 -0.480 1.590", "H 2.174 -0.023 0.120", "H -1.892 0.080 1.645", "H -2.657 0.805 0.221", "H -2.515 -0.970 0.355", "H -0.903 -2.249 -0.801", "H 2.123 -2.029 -1.870", "H 2.279 -2.821 0.365", "H 1.008 -4.055 -1.254", "H -1.156 2.055 2.828", "H -1.156 -1.990 2.660", "H -0.432 -2.369 1.327", "H -1.170 2.419 -0.593", "H -0.618 2.535 1.441", "H 2.035 2.537 -1.854", "H 0.901 2.773 -0.805"], "saddle 2": ["C 0.123 0.637 1.820", "Si 0.966 0.125 0.198", "C 2.535 -0.905 0.442", "C 0.303 0.367 -1.564", "N -0.261 -1.616 0.239", "Si -0.155 -2.854 -0.965", "O -2.585 2.011 -0.294", "O -2.557 -0.569 0.333", "O -0.194 3.554 -0.230", "O 1.854 1.740 0.059", "H -0.751 1.276 1.618", "H 0.818 1.232 2.435", "H -0.224 -0.214 2.425", "H 3.001 -1.125 -0.535", "H 3.278 -0.345 1.033", "H 2.353 -1.868 0.944", "H -0.794 0.299 -1.607", "H 0.698 -0.437 -2.209", "H 0.608 1.321 -2.016", "H -0.113 -2.025 1.166", "H -1.090 -2.561 -2.083", "H 1.202 -3.000 -1.565", "H -0.521 -4.191 -0.414", "H -3.229 2.406 0.312", "H -3.126 -1.064 -0.273", "H -1.470 -1.094 0.274", "H 0.561 2.920 -0.119", "H -0.999 2.992 -0.233", "H -2.572 1.030 -0.057", "H 2.341 1.958 0.866"], "the products' complex": ["C 0.832 -0.260 -2.257", "Si -0.575 0.511 -1.272", "C -0.023 2.210 -0.678", "C -2.034 0.747 -2.440", "N 1.273 -1.194 1.663", "Si 2.850 -0.566 1.342", "O -0.142 0.170 3.737", "O -1.229 -2.995 -0.335", "O -0.980 -0.428 -0.008", "O -2.251 0.635 1.965", "H 1.089 0.357 -3.135", "H 1.745 -0.366 -1.646", "H 0.556 -1.264 -2.619", "H 0.846 2.130 -0.004", "H -0.832 2.716 -0.122", "H 0.263 2.861 -1.522", "H -1.767 1.390 -3.297", "H -2.380 -0.221 -2.840", "H -2.885 1.217 -1.919", "H 1.212 -2.192 1.871", "H 3.527 -1.115 0.132", "H 3.727 -0.856 2.506", "H 2.730 0.902 1.161", "H 0.511 -0.936 1.006", "H -1.123 -1.991 -0.222", "H -0.330 -3.346 -0.266", "H 0.433 -0.318 3.096", "H -1.762 0.232 1.157", "H -2.353 1.574 1.753", "H -0.929 0.398 3.190"]}, "run_times": ["search by a learned potential (OrbMol-v2) plus a model of solvation (30 atoms): 746 s on 32 vCPUs (AMD EPYC).", "convergence of saddles, with the descents to their ends, by B3LYP-D4 in C-PCM water, in PySCF, 3 runs (30 atoms): 764 to 1,466 s each on 8 vCPUs (AMD EPYC, Intel Xeon).", "relaxation of the lowest candidates by B3LYP-D4 in C-PCM water, in PySCF, 3 runs (30 atoms): 478 to 881 s each on 8 vCPUs (AMD EPYC, Intel Xeon).", "vibrations by B3LYP-D4 in C-PCM water, in PySCF, 6 runs (19 to 30 atoms): 231 to 942 s each on 16 vCPUs (AMD EPYC, Intel Xeon).", "search by a learned potential (OrbMol-v2) plus a model of solvation, 3 runs (11 to 19 atoms): 20 to 298 s each on 16 vCPUs (AMD EPYC, Intel Xeon).", "relaxation of the lowest candidates by B3LYP-D4 in C-PCM water, in PySCF, 5 runs (3 to 19 atoms): 17 to 205 s each on 4 vCPUs (AMD EPYC).", "vibrations by B3LYP-D4 in C-PCM water, in PySCF, 4 runs (3 to 15 atoms): 7 to 264 s each on 4 vCPUs (AMD EPYC).", "search by a learned potential (OrbMol-v2) plus a model of solvation, 2 runs (3 to 7 atoms): 10 to 22 s each on 4 vCPUs (AMD EPYC).", "def2-TZVPD single points in PySCF, in four functionals in SMD water, and in ωB97M-V also in C-PCM and a vacuum, 10 runs (3 to 30 atoms): 18 to 1,097 s each on 4 vCPUs (AMD EPYC, Intel Xeon)."]}